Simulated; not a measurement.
{"formula": "Fr2BrCl7", "space_group": "I4/mmm", "property": "refractive index and optical absorption", "method": {"name": "r²SCAN+rVV10 by independent particles, moved to HSE06's gap, without excitons, local fields, phonons or spin–orbit coupling", "program": "dft", "known_error": "In our tests on 54 crystals with direct gaps over 1.2 eV, it missed the refractive index measured below the gap by 3% on average, while Abbe numbers were about a quarter too high, and absorption near the edge was often only half the measured."}, "notes": ["Local fields, which are strong in a molecule or a molecular ion, would lower the index most along its bonds, and can halve the birefringence.", "The onsets share the error of HSE06's gap. In our tests on 150 semiconductors to which it gave 1 to 4 eV, HSE06 missed the measured gap by 0.3 eV on average, and was up to about 1 eV too narrow in ionic ones.", "Coordinates of k are in the reciprocal axes of the conventional cell.", "The remaining notes are on the crystal's structure and ground state.", "Nearly all the compounds of Fr from which the hull is built are copies of like elements' compounds, so a missing competing phase is likelier than usual.", "DFT overbinds the Cl₃⁻ ion. In our test of the free ion, Cl⁻ and Cl₂ bind by 1.07 eV in CCSD(T), but by 1.50 in r²SCAN and 1.29 in HSE06. So a crystal that holds it can seem more stable than it is, by about that difference for each ion. In our tests on three salts of Br₃⁻ and I₃⁻, which are measured from the solid halogens, r²SCAN and HSE06 differed by under 0.1 eV, against 0.6 to 0.7 for those of F₃⁻.", "The gap of a halide in r²SCAN+rVV10 is typically 25 to 35% too narrow, by our tests."], "caution": "Some of these results are doubtful; see the notes after them.", "values": {"refractive_index_at_long_wavelengths": 2.21, "electronic_permittivity": 4.88, "refractive_index_at_589_nm": 2.48, "refractive_index_at_589_nm_by_polarisation": {"across c": 2.59, "along c": 2.26}, "birefringence_at_long_wavelengths": 0.166, "birefringence_at_589_nm": 0.332, "abbe_number": 4.1, "onset_of_direct_absorption_at_1_per_μm_eV": 2.9, "onset_above_band_gap_eV": 0.0, "onset_of_direct_absorption_at_10_per_μm_eV": 2.93, "direct_absorption_at_589_nm_per_μm": 0, "efficiency_of_an_ideal_solar_cell_0.5_μm_thick_by_direct_absorption_percent": 5.8}, "structure": {"cell": {"a": 7.676, "c": 10.927}, "sites": [["Fr", "4d", 0, 0.5, 0.25], ["Br", "2a", 0, 0, 0], ["Cl", "2b", 0, 0, 0.5], ["Cl", "4e", 0, 0, 0.2908], ["Cl", "8h", 0.2208, 0.2208, 0]], "relaxed_in": "r²SCAN+rVV10", "starting_structure": "a guess, made by putting other elements into another crystal's structure, with its cell estimated from like compounds, by learned potentials and a fit to DFT's volumes"}, "ground_state": {"method": "r²SCAN+rVV10", "program": "dft", "energy_above_hull_meV_per_atom": 40, "magnetic_order": "none"}, "notes_on_the_results": {"notes": ["Every transition is moved up by 0.71 eV, which makes the least direct gap 2.90 eV, as in HSE06. That is also its band gap.", "The transition across r²SCAN+rVV10's least direct gap, at the zone-boundary point k = (0.5, 0, 0.5), is allowed: its Kane energy 2|p|²/m is 1.91 eV, as a mean over polarisations (2.9 across c and 0.01 along c). Another strong transition lies only 0.14 eV higher, and isn't counted.", "Some polarisation reaches 1 per μm at 2.90 eV, and at 3.59 eV all of them do, a spread of 0.68 eV. By axis, it is first reached at 2.90 eV across c and 3.59 eV along c.", "Up to 10 eV, the mean ε₂, smoothed by 0.1 eV, has peaks of 11 at 3.1 eV, 6.7 at 4.0 eV, 6.7 at 4.6 eV and 0.30 at 6.3 eV.", "Sunlight (AM1.5G) offers 2.4 mA/cm² above the band gap of 2.90 eV, of which a film 500 nm thick on a mirror, with no reflection at its front, absorbs 2.4. With only the radiative loss of a perfect absorber with that gap, a film's efficiency would be 5.8%.", "Spin–orbit coupling, which is left out, narrows the least direct gap by 0.06 eV, and may move the onsets by as much."]}, "run_times": {"this_property": ["HSE06 single point with band energies (10 atoms, 3×3×3 k-mesh, bands at 4 k-points): 15 s on 16 vCPUs (Intel Xeon).", "r²SCAN+rVV10 single point with independent-particle optics, 2 runs (10 atoms, 75 k-points): 41 s (1 k-point for the optics, 20 empty bands) and 5.8 min (56 empty bands, k·p interpolation between the k-points) on 4 vCPUs (Intel Xeon).", "Together these used 30 vCPU-minutes."]}}